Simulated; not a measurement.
{"formula": "Pu2I3F", "space_group": "C2/m", "property": "orbital make-up of the electronic states", "method": {"name": "r²SCAN+rVV10, with Löwdin's projections of the states", "program": "our DFT code", "known_error": "In our tests on 61 crystals, our DFT code and VASP agreed within 0.05 eV on a centre and 1 point on a share nine times in ten, but another choice of orbitals often changes a share by 10 to 60% of itself, and typically moves a centre by 0.1 eV, or by 0.3 for an early metal's d and 0.7 for a metal's p."}, "notes": ["Our DFT code projects the states on free atoms' orbitals, made orthogonal by Löwdin's method, and our own script averages over energy, so counts and shares are approximate.", "A shell's centre is the mean energy of the middle 80% of its filled states, over all its element's atoms, and its marks are the means around their 10% and 90% points. Its count includes its share of the bonds, so a formally empty shell has one too.", "What a shell has below the lowest energy that is counted, as in the 2s bands of N, O and F, is left out, so its count can be short.", "Energies are from the valence-band top, and states are counted down to −12 eV. A shell may have gaps between its marks, so its centre is a mean and needn't be a level. Weight in a distant band can pull a mark far out, and the centre too.", "In reality the 5f states of Pu are much changed by spin–orbit coupling and by correlation, which are left out, so their figures are only a rough guide.", "The shares of the highest filled and the lowest empty state are means over any states that are degenerate with them. Those within 0.3 eV can differ, since a flatter band nearby can outweigh that state.", "The rest of the states lies in shells that aren't named, such as most elements' outer s, or in no orbital, as between the atoms. Most metals' empty p shells aren't projected on, so their neighbours' counts and shares take in part of that weight.", "The d shell of Pu is wide enough to take in part of the neighbours' states, so its weight in the filled states can be too high.", "These states are calculated without spin–orbit coupling, which would split I 5p.", "The remaining notes are on the crystal's structure and ground state.", "A partly filled 5f shell has several states in r²SCAN, and a calculation can end in one that is up to 0.1 eV per atom above the lowest, with another gap and another ranking of the magnetic orders. In our tests, r²SCAN's volumes for metals with moments on plutonium ran from 6% too small to 10% too large.", "The ground state's moments on plutonium are the spins alone, without the orbital moments that spin–orbit coupling brings. The real moments on plutonium, and their order, may be quite different, and in many such metals they vanish.", "r²SCAN puts the filled 5f levels of plutonium too high and the empty ones too low, so the real gap may be much wider than r²SCAN's, as it was by 1.5 to 2 eV in our tests of three dioxides.", "r²SCAN+rVV10 can choose the wrong magnetic order, or give one to a crystal that really has none."], "caution": "The crystal's structure or ground state is in some doubt; see the notes after the results.", "structure": {"cell": {"a": 19.188, "b": 4.214, "c": 13.024, "beta": 126.9}, "sites": [["Pu", "4i", 0.2021, 0, 0.3613], ["Pu", "4i", 0.3336, 0, 0.9355], ["I", "4i", 0.1384, 0, 0.8511], ["I", "4i", 0.145, 0, 0.5464], ["I", "4i", 0.4496, 0, 0.8208], ["F", "4i", 0.2004, 0, 0.1714]], "relaxed_in": "r²SCAN+rVV10", "starting_structure": "a calculated one from the Alexandria database"}, "values": {"filled_shells": {"Pu 6d": {"electrons_per_atom": 1.4, "centre_eV": -4.0, "lower_mark_eV": -7.4, "upper_mark_eV": -0.6}, "Pu 5f": {"electrons_per_atom": 5.7, "centre_eV": -0.81, "lower_mark_eV": -1.7, "upper_mark_eV": -0.2}, "I 5p": {"electrons_per_atom": 5.1, "centre_eV": -4.26, "lower_mark_eV": -5.4, "upper_mark_eV": -3.4}, "F 2p": {"electrons_per_atom": 5.4, "centre_eV": -7.88, "lower_mark_eV": -8.3, "upper_mark_eV": -7.3}}, "shares_within_0.3_eV_of_the_valence_band_top_percent": {"Pu 5f": 94, "Pu 6d": 4, "I 5p": 1, "the rest": 1}, "shares_within_0.3_eV_of_the_conduction_band_bottom_percent": {"Pu 5f": 86, "Pu 6d": 8, "I 5p": 4, "F 2p": 1, "the rest": 2}, "shares_of_the_highest_filled_state_percent": {"Pu 5f": 95, "I 5p": 2, "Pu 6d": 1, "the rest": 1}, "shares_of_the_lowest_empty_state_percent": {"Pu 5f": 91, "Pu 6d": 3, "I 5p": 3, "the rest": 3}, "other_spins_edge_below_the_valence_band_top_eV": 2.96, "other_spins_edge_above_the_conduction_band_bottom_eV": 0.75, "top_and_bottom_have_opposite_spins": false}, "ground_state": {"method": "r²SCAN+rVV10", "program": "our DFT code", "energy_above_hull_meV_per_atom": 68, "magnetic_order": "ferromagnetic", "kind_of_order_is_decided_in_this_method": false}, "notes_on_the_results": {"notes": ["The remaining notes are on the crystal's structure and ground state.", "The crystal's relaxation moved far from the starting structure.", "The crystal's strongest bonds, judged by their lengths, formed layers before its relaxation, and now form a three-dimensional network.", "The magnetic order is undecided, since the lowest states are too close to rank with confidence."]}, "run_times": {"this_property": ["Our DFT code, r²SCAN+rVV10 single point with density of states (12 atoms, 9×9×9 k-mesh, 14×14×14 k-mesh for the density of states, spin-polarised): 18 min on 16 vCPUs (Intel Xeon)."]}}